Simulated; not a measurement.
{"formula": "Ba2CaAl2P4", "space_group": "C2/m", "property": "point defect", "of": {"defect": "Dy on Ca's site"}, "method": {"name": "r²SCAN+rVV10 supercell at one k-point, searched from several starting structures in PBEsol, corrected for its size, and set against HSE06's band edges, with the 4f electrons of Dy held in the core, as many as Dy³⁺ has", "program": "VASP 6.6.1, with our DFT code for the band edges and the permittivity, and pydefect 0.10.1 for the correction", "known_error": "This sort of defect wasn't checked systematically, but donors' levels deeper than 0.1 eV were 0.4 eV from measured ones on average, and anion vacancies' 0.6 eV; any level at which the 4f shell of Dy gains or loses an electron is missing, and so is any charge that needs one; formation energies were 0.5 eV off for Schottky and Frenkel pairs, nearly all in halides, and a like calculation of neutral oxygen vacancies was 0.8 eV off."}, "notes": ["Charges from +1 to −1 were calculated, in a supercell of 54 atoms whose images lie 10.7 Å apart. There, at one mean-value k-point, away from Γ, VASP relaxed ten defect structures with PBEsol, and then, with r²SCAN+rVV10, the best at each charge that the defect held. A relaxation stops, often at its first step in the second functional, once it is predicted to gain under 4 meV more in the first or 8 meV in the second, and that gain is counted. One that runs out of steps may have up to 50 meV left. The size correction (after Kumagai and Oba) uses a static permittivity of 14.5 to 17.1 by axis.", "Only the nearest neighbours are listed, so longer bonds may be left out."], "caution": "Some of these results are doubtful; see the notes after them.", "structure": {"cell": {"a": 15.568, "b": 4.015, "c": 7.581, "beta": 109.69}, "sites": [["Ba", "4i", 0.1233, 0, 0.5421], ["Ca", "2a", 0, 0, 0], ["Al", "4i", 0.329, 0, 0.0229], ["P", "4i", 0.2109, 0, 0.1747], ["P", "4i", 0.4723, 0, 0.2469]], "relaxed_in": "r²SCAN+rVV10", "starting_structure": "a calculated one from the Alexandria database"}, "values": {"host_band_gap_eV": 1.01, "stable_charges": [1, 0], "transition_levels": [{"charges": "+1/0", "above_valence_band_eV": 1.0, "below_conduction_band_eV": 0.02, "kind": "shallow donor"}], "formation_energy_with_fermi_level_at_valence_band_top_eV": {"+1": -0.73, "0": 0.27}, "formation_energy_with_fermi_level_in_mid_gap_eV": -0.22, "growth_for_these_energies": {"favours_the_defect": "most", "chemical_potentials_from_elements_at_0_K_eV": {"Dy": -2.18, "Ca": -1.44}, "in_equilibrium_with": ["the phases into which the crystal would decompose, in its place", "elemental Al", "solid Ba₃Al₂P₄ from the Materials Project", "solid Ca₃Al₂P₄ from the Materials Project", "solid DyP from the Materials Project", "solid Ba₃Al₃P₅ from the Materials Project"]}}, "ground_state": {"method": "r²SCAN+rVV10", "program": "our DFT code", "energy_above_hull_meV_per_atom": 6, "magnetic_order": "none"}, "notes_on_the_results": {"notes": ["Aligned by the mean electrostatic potential, HSE06's valence-band top lies 0.27 eV below r²SCAN+rVV10's, and its conduction-band bottom 0.11 eV above r²SCAN+rVV10's, whose gap is 0.64 eV with the supercell's settings. Unless it is said below, a deep level stays put while those edges move, so its depth changes by that edge's shift.", "The level (+1/0) is shallow: no deeper state of its electron was found by a search that began in PBEsol, and a hydrogen-like model with a calculated band mass of 0.34 free-electron masses binds it by roughly 0.018 eV.", "At a charge of +1, it has 6 P at 2.81 to 3.02 Å and 4 Al at 3.39 Å, where Ca had 6 P at 2.87 to 3.10 Å and 4 Al at 3.38 Å.", "These energies put the crystal 6 meV per atom above its competing phases of other formulas, which is within the functional's error, so it is taken as level with them, which narrows the chemical potentials' range or fixes them.", "The 4f electrons of Dy are held in the core, so any band edge, level or trapping that they would bring is left out. At a charge of −1 the extra electrons spread widely from each of the search's usual starting structures that settled in PBEsol, whose conduction band lies too low. So four distorted starting structures were relaxed again at a k-point where that band lies 0.05 eV higher. None gave a settled structure with those electrons localised in the gap. A DX centre isn't ruled out.", "With the Fermi level less than 0.73 eV above the valence-band top its energy is below zero, so it would form until it had pushed the Fermi level back.", "The remaining notes are on the crystal's structure and ground state.", "At its size, the gap in r²SCAN+rVV10 is typically 20 to 40% too narrow, by our tests, and can be under half the real one."]}, "run_times": {"this_property": ["Our DFT code, r²SCAN single point, 2 runs (9 atoms): 9 s (48 k-points) and 17 s (200 k-points) on 4 vCPUs (AMD EPYC).", "Our DFT code, r²SCAN single point with band energies (9 atoms, 108 k-points, bands at 179 k-points): 9 s on 16 vCPUs (AMD EPYC).", "Our DFT code, r²SCAN single point with band energies, 2 runs (9 atoms, 108 k-points): 12 s (bands at 37 k-points) and 20 s (bands at 32 k-points) on 4 vCPUs (AMD EPYC).", "Our DFT code, HSE06 single point with band energies (9 atoms, 80 k-points, bands at 3 k-points): 2.0 min on 16 vCPUs (AMD EPYC).", "Our DFT code, r²SCAN single point with band energies (9 atoms, 96 k-points, bands at 4 k-points): 12 s on 4 vCPUs (AMD EPYC).", "Our DFT code, r²SCAN DFPT Γ-point phonons, permittivity and Born charges with their ground state (9 atoms, 200 k-points, 945-point k-mesh for the density and further k-points of its own for the field's response): 1.7 min on 16 vCPUs (AMD EPYC).", "pydefect, finite-size charge corrections, 9 runs: 2 s each on 4 vCPUs (Intel Xeon), summing to 18 s.", "Its runs, timed or not, include those on the perfect crystal, and any on an element, but not those behind its hull of competing phases."]}}